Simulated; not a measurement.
{"formula": "RbInS2", "space_group": "C2/c", "property": "an insulator's optical gap, which is its quasiparticle gap less the exciton's binding", "method": {"name": "G₀W₀ with the Bethe–Salpeter equation, starting from the crystal as relaxed in r²SCAN+rVV10", "program": "dft", "as_run": ["Optical gap by G₀W₀ and the Bethe–Salpeter equation, in the DFT code, from r²SCAN's states on its structure from r²SCAN+rVV10. Spin–orbit coupling, phonons and the ions' screening are left out."], "by_quantity": ["optical gap: G₀W₀ and the Bethe–Salpeter equation, for the lowest exciton, which may be dark or indirect"], "in_general": "The lowest singlet exciton's binding energy is taken off G₀W₀'s gap from r²SCAN, which copper can make 1 eV too low. Spin–orbit coupling, phonons and the ions' screening are left out. The result missed 45 measured optical gaps above 3 eV by 0.4 eV on average, against HSE06's 0.8. It was 0.3 eV too high in d⁰ and f⁰ oxides under 5 eV, probably partly because our basis is incomplete, and averaged 0.3 too low above 5 eV. The DFT code calculates the quasiparticle levels and solves the equation. Our own scripts extrapolate both in k-points and basis, subtract the binding from the gap, and use the Wannier–Mott formula for an exciton that is too wide.", "caveats": ["No parameter was fitted to measurement, but r²SCAN is G₀W₀'s usual start here because it came nearest to measured gaps in tests, which may have included this crystal."]}, "notes": ["Optical gap by G₀W₀ and the Bethe–Salpeter equation, in the DFT code, from r²SCAN's states on its structure from r²SCAN+rVV10. Spin–orbit coupling, phonons and the ions' screening are left out."], "caution": "Some of these results are doubtful; see the notes after them.", "values": {"optical_gap_by_G₀W₀_and_the_Bethe–Salpeter_equation_in_eV": 3.65, "energy_of_the_lowest_direct_exciton_by_G₀W₀_and_the_Bethe–Salpeter_equation_in_eV": 3.65, "excess_of_the_least_direct_gap_over_the_band_gap_by_G₀W₀_before_the_exciton_in_eV": 0, "binding_energy_of_the_exciton_that_the_optical_gap_counts_in_eV": 0.3, "band_gap_by_G₀W₀_before_the_exciton_in_eV": 3.95, "is_found_to_have_a_dark_or_weak_lowest_exciton_with_no_bright_line_within_0.4_eV_(counted_as_no_if_its_brightness_isn't_calculated)": false}, "structure": {"cell": {"a": 11.079, "b": 11.079, "c": 15.595, "beta": 100.26}, "sites": [["Rb", "8f", 0.035, 0.1876, 0.3874], ["Rb", "8f", 0.2156, 0.4384, 0.1133], ["In", "8f", 0.1017, 0.1882, 0.6594], ["In", "8f", 0.1469, 0.4367, 0.8408], ["S", "4e", 0, 0.428, 0.25], ["S", "4e", 0, 0.9471, 0.25], ["S", "8f", 0.0467, 0.3129, 0.9391], ["S", "8f", 0.2031, 0.0627, 0.5623], ["S", "8f", 0.2404, 0.1878, 0.2495]], "relaxed_in": "r²SCAN+rVV10", "starting_structure": "a measured one from the Crystallography Open Database"}, "notes_on_the_results": {"notes": ["Band gap by G₀W₀: 3.95 eV, direct, at Γ. Other k-points, in another valley or along a flat band, lie so near an edge in energy that whether the gap is direct is too close to tell. Taken at face value, the valence band is 0.05 eV lower at the zone-boundary point k = (0.5, 0.5, 0) than at Γ. Here k is in the reciprocal axes of the conventional cell.", "On r²SCAN's bands, all moved by one shift, the equation binds the lowest singlet exciton by 0.31 eV below the least direct gap, with an electronic permittivity of 3.63 in the random-phase approximation, after numerical corrections to the 0.33 and 0.31 eV that meshes of 75 and 147 k-points give. On G₀W₀'s own levels, by a run on a coarse mesh, that becomes 0.30 eV.", "The lowest singlet is dark, with an oscillator strength under 0.0001 per nm³. It sets the optical gap all the same, since it can still absorb a little, by itself or with a phonon. The first bright line lies about 21 meV above it.", "Optical gap: 3.65 eV, with a numerical error of about 0.06 eV.", "Spin–orbit coupling changes r²SCAN's gap by under 0.02 eV, which isn't included."], "on_the_method": {"uncertainty_of_the_calculation": {"optical gap": "0.06 eV"}}}, "run_times": {"this_calculation": ["G₀W₀@r²SCAN quasiparticle energies with their ground state, 2 runs (32 atoms): 36 s (1 k-point, 2,469 bands, 105 eV screening cutoff) and 1.8 min (4 k-points, 2,274 bands, 100 eV screening cutoff) on 16 vCPUs (AMD EPYC).", "G₀W₀@r²SCAN quasiparticle energies with their ground state, 3 runs (32 atoms): from 71 s (9 k-points, 2,274 bands, 100 eV screening cutoff) to 7.1 min (1 k-point, 9,133 bands, 260 eV screening cutoff) on 60 vCPUs (AMD EPYC), summing to 10 min.", "G₀W₀@r²SCAN quasiparticle energies with their ground state (32 atoms, 1 k-point, 2,274 bands, 100 eV screening cutoff): 36 s on 4 vCPUs (AMD EPYC).", "r²SCAN+rVV10 single point with band energies (32 atoms, 12 k-points, bands at 3 k-points): 36 s on 16 vCPUs (Intel Xeon).", "r²SCAN single point (32 atoms, 12 k-points): 11 s on 4 vCPUs (AMD EPYC).", "r²SCAN single point (32 atoms, 48 k-points): 54 s on 16 vCPUs (Intel Xeon).", "r²SCAN single point with band energies, 7 runs (32 atoms): from 7 s (12 k-points, bands at 6 k-points) to 81 s (48 k-points, bands at 53 k-points) on 16 vCPUs, summing to 2.5 min.", "r²SCAN single point with band energies (32 atoms, 12 k-points, bands at 1 k-point): 15 s on 4 vCPUs (AMD EPYC).", "r²SCAN DFPT permittivity and Born charges with their ground state (32 atoms, 24 k-points, 96-point k-mesh for the field's response in a reduced basis): 17 min on 16 vCPUs (Intel Xeon).", "BSE@r²SCAN singlet and triplet excitons with their ground state and RPA screening, 3 runs (32 atoms, 26 valence and 9 conduction bands, 756 empty bands in the screening, 50 eV screening cutoff): from 90 s to 4.4 min (both of those: 9 k-points) on 16 vCPUs, summing to 9.4 min.", "BSE@r²SCAN singlet and triplet excitons with their ground state and RPA screening, 2 runs (32 atoms, 26 valence and 9 conduction bands, 756 empty bands in the screening, 50 eV screening cutoff): 32 min (75 k-points) and 3.2 h (147 k-points) on 60 vCPUs (AMD EPYC).", "BSE@r²SCAN singlet and triplet excitons with their ground state and RPA screening (32 atoms, 9 k-points, 68 valence and 47 conduction bands, 2,468 empty bands in the screening, 110 eV screening cutoff): 10 min on 32 vCPUs (AMD EPYC).", "BSE@G₀W₀@r²SCAN singlet exciton with its quasiparticle energies and ground state (32 atoms, 9 k-points, 26 valence and 9 conduction bands, 2,138 empty bands in the screening, 100 eV screening cutoff): 22 min on 16 vCPUs (AMD EPYC).", "r²SCAN+SOC single point with band energies (32 atoms, 12 k-points, with a search for the band edges over many further k-points): 58 s on 16 vCPUs (Intel Xeon).", "Together these used 256 vCPU-hours."]}}